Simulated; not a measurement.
{"formula": "Cs2HgF6", "space_group": "P6_3mc", "property": "electric field gradients and quadrupole couplings", "method": {"name": "r²SCAN", "program": "dft", "known_error": "These runs use the DFT code's usual PAW data, as the ground state did."}, "notes": ["The gradients are for atoms at rest. Vzz is the tensor's principal value of largest size. A coupling is the size of eQVzz/h, for the isotope's tabulated quadrupole moment Q (Stone, IAEA, INDC(NDS)-0833, 2021). A site's number counts its element's sites in the structure's order.", "Spin–orbit coupling is left out, which can move the gradients at and beside Hg. In our tests it moved some heavy elements' by next to nothing, and Bi's in Bi₂Se₃ by over half.", "We haven't compared a gradient at Hg with measurement, so the known error doesn't cover it.", "The gradients are those of the magnetic state, whose order, uneven filling of the orbitals or slight distortion can give a site a gradient or an asymmetry that the structure's symmetry forbids. Where it makes a site's atoms differ, the largest is given. An NQR line leaves out the hyperfine field of that order, which would split it.", "The remaining notes are on the crystal's structure and ground state.", "The gap of a halide in r²SCAN is typically 25 to 35% too narrow, by our tests.", "r²SCAN can choose the wrong magnetic order, or give one to a crystal that really has none."], "caution": "The crystal's structure or ground state is in some doubt; see the notes after the results.", "structure": {"cell": {"a": 6.415, "c": 10.229}, "sites": [["Cs", "2a", 0, 0, 0], ["Cs", "2b", "1/3", "2/3", 0.2304], ["Hg", "2b", "1/3", "2/3", 0.8448], ["F", "6c", 0.174, 0.826, 0.7378], ["F", "6c", 0.4848, 0.5152, 0.9643]], "relaxed_in": "r²SCAN", "starting_structure": "a guess, made by putting other elements into another crystal's structure, and relaxing or resizing it with learned potentials"}, "values": {"sites": {"Cs1": {"Vzz_1e21_V_per_m2": 1.22, "asymmetry": 0.02, "isotope": "133Cs", "quadrupole_coupling_size_MHz": 0.101, "highest_NQR_line_MHz": 0.022}, "Cs2": {"Vzz_1e21_V_per_m2": -1.31, "asymmetry": 0.0, "isotope": "133Cs", "quadrupole_coupling_size_MHz": 0.108, "highest_NQR_line_MHz": 0.023}, "Hg": {"Vzz_1e21_V_per_m2": 2.01, "asymmetry": 0.01, "Vzz_axis": "along c", "isotope": "201Hg", "quadrupole_coupling_size_MHz": 18.8, "highest_NQR_line_MHz": 9.41}, "F1": {"Vzz_1e21_V_per_m2": 20.4, "asymmetry": 0.04}, "F2": {"Vzz_1e21_V_per_m2": 20.7, "asymmetry": 0.0}}}, "ground_state": {"method": "r²SCAN", "program": "dft", "energy_above_hull_meV_per_atom": 0, "magnetic_order": "antiferromagnetic"}, "notes_on_the_results": {"notes": ["Among the atoms of Hg, Vzz lies along 2 different directions.", "The remaining notes are on the crystal's structure and ground state.", "Learned potentials relaxed some other structures of this formula and put them higher, and DFT didn't calculate them, so one may still be lower."]}, "run_times": {"this_property": ["r²SCAN single point with electric field gradients (36 atoms, 72 k-points, spin-polarised): 42 s on 16 vCPUs (Intel Xeon)."]}}